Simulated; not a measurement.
{"molecule": "BMe3(PH3)", "what": "The cross section and rate for the ionisation of trimethyl(phosphine)boron by electrons, with its polarisability, in the gas", "formula": "C3H12BP", "ligands": {"Me": "methyl", "PH3": "phosphine"}, "about": "Each species is calculated as one molecule in vacuum, in its lowest form found. Molecules are chosen to fill series, and some have never been made.", "series": ["The ions of MMe3(PH3), in the gas", "The ions of B(PH3)X3, in the gas", "The ions of BMe3L (L neutral), in the gas", "The ions of BMeₙ(PH3), in the gas"], "method": {"structure": "The lowest form found of the neutral, a singlet, from starts that the learned potential OrbMol-v2 proposed. It was relaxed in ωB97X-D3(BJ), in PySCF.", "cross_section": "The binary-encounter-Bethe (BEB) model of Kim and Rudd (Phys. Rev. A 50, 3954), a formula with no fitted constant, on the binding and kinetic energies of Hartree–Fock orbitals from PySCF 2.15.1. Those are in def2-TZVP. The level with the largest share (89%) of the orbital that ωB97X-D3(BJ)'s ion lacks is moved to ωB97M-V's vertical ionisation energy, as is any that lies above that, and the others keep Hartree–Fock's energies, which are often too deep. The rates depend strongly on those levels, so they're rougher than the peak. It's the total over all the ions that a collision gives, but leaves out excitation followed by autoionisation. Orbitals of like energies are listed together. Atoms beyond Ne have that basis uncontracted, and SBKJC core potentials, after Huo and Kim (Chem. Phys. Lett. 319, 576). Ionisation from those cores is left out.", "on_G₀W₀'s_levels": "The same sum, on ωB97X-D3(BJ)'s orbitals in that basis, with their binding energies from PySCF's G₀W₀ (density-fitted, by analytic continuation), and with no level moved. Each estimates a band of the photoelectron spectrum, without spin–orbit coupling, though beyond about 20 eV a real band often breaks up into satellites. Levels that DFT puts deeper than 40 eV only keep DFT's energies, and are marked so. A level's make-up is Löwdin's, in the free atoms' orbitals.", "dipole_and_polarisability": "ωB97M-V without its VV10 term, in PySCF, with all electrons in x2c-TZVPPall and diffuse functions. The polarisability is the electronic part alone, from the dipole in small static fields."}, "checks_against_measurements": ["On 13 measured peak cross sections of main-group molecules (etchants, CO2 and halides of Si, Ga, Ge and Sn), BEB on Hartree–Fock's levels is off by a mean of 1.54 Å² (20.6%), and it misses the limits that were set beforehand (20% in values, 50% in their differences, and 85% of those with the right sign). Its mean signed error is -9.8%, and its largest is 3.71 Å². Its differences between related molecules are 38% off, and 10 of the 11 that are clearly not zero have the right sign. On those 13, BEB on G₀W₀'s levels is off by 22.7%, and misses the limits too. On 7 more (alcohols, oxides of nitrogen and C2H2), which are too few to judge, the two are off by 12.5% and 20.6%, or 16.1% and 19.5% with a rough value for SiMe4.", "The rates, and the cross sections away from the peak, aren't checked.", "On 240 measured photoelectron bands up to 20 eV, of 50 small closed-shell molecules with no metal (matched in order), G₀W₀ is off by a mean of 0.24 eV (1.6%) and at most 1.0 eV, which passes the limit of 3% that was set beforehand. On 58 measured first bands of closed shells, many with heavy atoms, G₀W₀ is off by a mean of 0.15 eV (1.3%) and at most 0.5 eV, which passes the limit of 3% that was set beforehand. Radicals' aren't checked.", "On 16 measured polarisabilities (of hydrides, halides, three metallocenes and OsO4), ωB97M-V is off by a mean of 0.31 Å³ (3.6%), which passes the limit of 6% that was set beforehand, as do its trends. It had no case like this one, so this counts as unchecked."], "doubts": ["Some of these results are doubtful; see the notes after them."], "vertical_ionisation_energy_eV": {"ωB97M-V": 9.85, "PBE0-D3(BJ)": 9.61, "r²SCAN-D4": 9.43, "B2GP-PLYP-D3(BJ)": 9.89, "CCSD(T)": 10.01}, "Hartree–Fock_orbitals_[binding_eV,kinetic_eV,electrons]": [[10.7, 25.0, 2], [11.0, 31.4, 4, "moved to the ionisation energy"], [13.3, 27.0, 2], [13.6, 25.8, 4], [14.6, 23.8, 4], [15.2, 22.8, 2], [15.9, 17.1, 4], [16.9, 25.8, 2], [24.2, 33.2, 4], [24.4, 16.1, 2], [26.3, 25.3, 2], [205.1, 296.6, 2], [304.0, 435.9, 6]], "BEB_cross_section_Å²": {"10 eV": 0.0397, "12 eV": 0.772, "15 eV": 2.31, "20 eV": 6.19, "30 eV": 11.5, "50 eV": 15.6, "70 eV": 16.2, "100 eV": 15.5, "200 eV": 11.9, "500 eV": 6.82, "1000 eV": 4.09}, "its_peak": {"eV": 68, "Å²": 16.3}, "BEB_rate_coefficient_for_Maxwellian_electrons_m³_per_s": {"kT = 2 eV": {"value": 4e-16, "with_the_methods'_highest_and_lowest_ionisation_energies": [3.8e-16, 4.9e-16]}, "kT = 3 eV": {"value": 3.3e-15, "with_the_methods'_highest_and_lowest_ionisation_energies": [3.2e-15, 3.8e-15]}, "kT = 5 eV": {"value": 2.2e-14, "with_the_methods'_highest_and_lowest_ionisation_energies": [2.2e-14, 2.4e-14]}, "kT = 10 eV": {"value": 1.2e-13, "with_the_methods'_highest_and_lowest_ionisation_energies": [1.1e-13, 1.2e-13]}}, "on_G₀W₀'s_levels": {"G₀W₀_levels_[binding_eV,kinetic_eV,electrons,make-up]": [[10.2, 32.0, 4, "60% C 2p"], [10.3, 25.8, 2, "31% P 3p, 27% C 2p"], [12.6, 27.7, 2, "56% C 2p, 42% H 1s"], [12.9, 26.4, 4, "57% C 2p, 40% H 1s"], [13.7, 24.3, 4, "55% C 2p, 35% H 1s"], [14.2, 23.8, 2, "56% C 2p, 27% H 1s"], [15.1, 17.0, 4, "47% H 1s, 42% P 3p"], [15.4, 25.4, 2, "35% C 2p, 23% P 3p"], [21.3, 34.0, 4, "49% C 2s, 35% H 1s"], [21.8, 22.3, 2, "35% H 1s, 25% P 3s"], [22.9, 19.6, 2, "30% H 1s, 29% P 3s"], [184.9, 296.2, 2, "99% B 1s", "DFT's"], [278.2, 435.5, 6, "99% C 1s", "DFT's"]], "BEB_cross_section_Å²": {"12 eV": 0.709, "15 eV": 2.62, "20 eV": 6.95, "30 eV": 12.8, "50 eV": 17.0, "70 eV": 17.6, "100 eV": 16.7, "200 eV": 12.8, "500 eV": 7.26, "1000 eV": 4.34}, "its_peak": {"eV": 66, "Å²": 17.6}, "BEB_rate_coefficient_for_Maxwellian_electrons_m³_per_s": {"kT = 2 eV": 4.2e-16, "kT = 3 eV": 3.6e-15, "kT = 5 eV": 2.4e-14, "kT = 10 eV": 1.3e-13}, "agreement": "Its first level, at 10.19 eV, is 3% above ωB97M-V's vertical ionisation energy. Its peak is 8% above that on Hartree–Fock's levels, and its rate at kT = 3 eV is 9% above theirs."}, "in_ωB97M-V": {"dipole_moment_D": 3.42, "mean_polarisability_Å³": 12.7}, "atoms_in_ωB97X-D3(BJ)_Å": "B 0.000 0.000 0.000; C -1.440 -0.748 -0.034; H -1.378 -1.638 0.618; H -1.732 -1.117 -1.034; H -2.274 -0.137 0.354; C 0.378 0.664 1.432; H -0.415 1.308 1.853; H 1.314 1.251 1.423; H 0.531 -0.154 2.158; C 1.207 -0.836 -0.692; H 1.402 -1.729 -0.073; H 0.975 -1.206 -1.706; H 2.162 -0.283 -0.749; P -0.250 1.583 -1.215; H 0.846 2.450 -1.400; H -0.592 1.333 -2.559; H -1.248 2.519 -0.880", "notes_on_the_results": {"doubts": ["In B2GP-PLYP-D3(BJ), BMe3(PH3)⁺ at the neutral's structure slid away from the electronic state that it started in."]}, "run_times": ["ωB97X-D3(BJ) relaxations of a neutral species, with its vibrations, and its single points in four functionals and with spin–orbit coupling, and its ions at that structure, its Hartree–Fock orbitals and its dipole in small fields, in PySCF (17 atoms): 695 s on 4 vCPUs (AMD EPYC).", "ωB97X-D3(BJ) single points of a neutral and its cation, with the neutral's Hartree–Fock orbitals and G0W0 levels, in PySCF (17 atoms): 94 s on 4 vCPUs (AMD EPYC)."]}